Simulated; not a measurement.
{"formula": "Sc2S3", "space_group": "P-3m1", "property": "band gap", "method": {"name": "HSE06, without phonons or spin–orbit coupling, but for the values that name the coupling", "program": "our DFT code", "known_error": "In our tests on 150 semiconductors to which it gave 1 to 4 eV, HSE06 missed the measured gap by 0.3 eV on average, and was up to about 1 eV too narrow in ionic ones."}, "notes": ["HSE06's band edges were sought on its k-mesh, at points where the ground state's bands lie at or near their edges, and where its own levels pointed to a narrower gap. So a place that symmetry doesn't fix is usually taken from those bands, and is only rough.", "Coordinates of k are in the reciprocal axes of the conventional cell."], "caution": "The crystal's structure or ground state is in some doubt; see the notes after the results.", "values": {"band_gap_eV": 2.51, "gap_type": "indirect", "valence_top_at": "near k = (0.07, 0.07, 0)", "conduction_bottom_at": "M", "least_direct_gap_eV": 3.32, "least_direct_gap_at": "near k = (0.13, 0, 0)", "band_gap_with_spin_orbit_eV": 2.51}, "measured": ["Measured on Sc2S3 (Fddd): band gap 2.8 eV.", "Measured on Sc2S3 (Fddd): band gap 2.53 eV (powder, diffuse reflection spectroscopy)."], "structure": {"cell": {"a": 3.719, "c": 8.992}, "sites": [["Sc", "2d", "1/3", "2/3", 0.1885], ["S", "1a", 0, 0, 0], ["S", "2d", "1/3", "2/3", 0.6762]], "relaxed_in": "r²SCAN+rVV10", "starting_structure": "a calculated one from the Open Quantum Materials Database"}, "ground_state": {"method": "r²SCAN+rVV10", "program": "our DFT code", "energy_above_hull_meV_per_atom": 80, "band_gap_eV": 1.9, "magnetic_order": "none"}, "repeats": [{"of": "relaxation and ground state", "report": ["VASP relaxed Sc₂S₃ again in r²SCAN+rVV10, from our DFT code's structure but with its own starting spins, with VASP's own PAW files and energies of the elements. Our DFT code's values are in brackets.", "It has space group P-3m1, with a = 3.718 Å (3.719 Å), c = 8.984 Å (8.992 Å), and no atom shifted by more than 0.002 Å within the cell.", "Formation energy: −2.138 eV per atom (−2.135).", "Volume: 21.51 Å³ per atom (21.54).", "Gap in HSE06: 2.51 eV (2.51).", "Gap in r²SCAN+rVV10: 1.90 eV (1.90).", "For the gap, VASP ran HSE06 on a coarse k-mesh. Its gap is corrected by the change in our DFT code's from that mesh to the ground state's, which is under 0.01 eV."], "run_times": {"this_calculation": ["The learned potential PET-OMat, finite-difference Hessian to precondition DFT's relaxation, 2 runs (5 atoms): 8 to 10 s each on 4 vCPUs (Intel Xeon).", "Our DFT code, HSE06 single point with band energies (5 atoms, 36 k-points, bands at 3 k-points): 6 s on 16 vCPUs (AMD EPYC)."]}}, {"of": "a study of the band edges with spin–orbit coupling", "report": ["VASP calculated the crystal again in r²SCAN with spin–orbit coupling, self-consistently and with no atom moved. VASP's levels were taken at the k-points of our DFT code's edges. The bands without the coupling are our DFT code's.", "Band gap with the coupling: 1.92 eV, indirect, from a point near k = (0.07, 0.06, 0.01) to M. Here k is in the reciprocal axes of the conventional cell.", "Without the coupling, neither edge is a threefold level that lies clear of the other bands, so no split-off energy is given.", "The crystal has an inversion, which with time reversal keeps every level twofold, so no band's spins are split."]}], "notes_on_the_results": {"notes": ["Spin–orbit coupling doesn't change the gap in r²SCAN on this structure, and so is taken not to change HSE06's.", "The remaining notes are on the crystal's structure and ground state.", "The crystal lies 80 meV per atom above another structure of this formula, one from the Materials Project in space group Fddd."]}, "run_times": {"this_property": ["Our DFT code, HSE06 single point with band energies (5 atoms, 72 k-points, bands at 3 k-points): 9 s on 16 vCPUs (AMD EPYC).", "Our DFT code, r²SCAN single point, 2 runs (5 atoms): 5 s (72 k-points) and 7 s (450 k-points) on 4 vCPUs (AMD EPYC).", "Our DFT code, r²SCAN single point with band energies, 3 runs (5 atoms, 72 k-points): from 5 s (bands at 36 k-points) to 8 s (bands at 101 k-points) on 4 vCPUs (AMD EPYC), summing to 19 s.", "Our DFT code, r²SCAN+SOC single point with band energies (5 atoms, 72 k-points, with a search for the band edges over many further k-points): 7 s on 16 vCPUs (AMD EPYC).", "Together these used 6.3 vCPU-minutes.", "Of these, the runs added for a study of the band edges with spin–orbit coupling (methods run: r²SCAN, r²SCAN+SOC) used 3.9 vCPU-minutes.", "A calculation may also rest on runs that weren't added for it."]}}